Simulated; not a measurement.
{"formula": "ZrTiF6", "space_group": "R-3m", "property": "band gap and magnetic moments under pressure", "method": {"name": "r²SCAN+U (U = 1.4 eV on Ti), from cells of slightly less and more volume with the shape and atoms relaxed, at 0 K", "program": "dft", "known_error": "In our tests of r²SCAN on nine mostly stiff crystals without moments, the gap's dE/d ln V was on average 1.0 eV from the measured one and its dE/dP 7 meV per GPa, though a soft crystal's error per GPa can be many times that, and those tests say nothing of a magnet's slopes."}, "notes": ["The remaining notes are on the crystal's structure and ground state.", "In our tests on five chlorides and bromides, the gap in r²SCAN with a U was up to 1.5 eV too narrow. We have tested no fluoride, whose gap may be several eV too narrow.", "r²SCAN+U can choose the wrong magnetic order, or give one to a crystal that really has none.", "With a U, an order of the d orbitals can distort a crystal far more than it really does."], "caution": "Some of these results are doubtful; see the notes after them.", "values": {"gap_slope_with_pressure_meV_per_GPa": null, "gap_slope_with_log_volume_eV": null, "least_direct_gap_slope_with_log_volume_eV": null, "log_moment_slope_with_log_volume": null, "hydrostatic_bulk_modulus_GPa": null}, "structure": {"cell": {"a": 5.866, "c": 14.2}, "sites": [["Zr", "3a", 0, 0, 0], ["Ti", "3b", 0, 0, 0.5], ["F", "18h", 0.1622, 0.8378, 0.082]], "relaxed_in": "r²SCAN+U (U = 1.4 eV on Ti)", "starting_structure": "a measured one from the Crystallography Open Database"}, "ground_state": {"method": "r²SCAN+U", "program": "dft", "energy_above_hull_meV_per_atom": 34, "band_gap_eV": 1.32, "magnetic_order": "antiferromagnetic"}, "notes_on_the_results": {"notes": ["Under pressure the structure rearranges, with atoms moving by up to 0.23 Å, so the numbers that follow may be far off, and don't count as results. With 2% less and more volume (steps of 0.02 in ln V), and the shape and atoms relaxed, in the same magnetic order, the pressure changes by +0.42 and −1.40 GPa, which is a bulk modulus of 45.5 GPa. Each 1% of volume changes a by 0.29% and c by 0.41%. The r²SCAN+U gap changes by −14 meV when squeezed and by +91 meV when stretched. Those make no single slope. The squeezed side alone gives a dE/d ln V of 0.69 eV and the stretched side 4.54, and neither counts as a result. The least direct gap changes by −22 meV when squeezed and by +78 meV when stretched, so its dE/d ln V is 2.49 eV and its dE/dP is −54.9 meV per GPa. The integral of the spin density's size, which is 0.25 μB per atom, changes by −0.01% when squeezed and by +0.41% when stretched, so d ln m/d ln V is 0.10.", "Its elastic constants didn't settle whether the structure is mechanically stable, and these results are for it with its symmetry kept.", "The remaining notes are on the crystal's structure and ground state.", "The crystal's structure is within 0.1 Å of space group Fm-3m.", "The crystal's relaxation began in space group Fm-3m with 8 atoms in the primitive cell, and didn't keep that symmetry."]}, "run_times": {"this_property": ["r²SCAN+U relaxation in a fixed cell, 9 runs (16 atoms, 150 k-points, spin-polarised): from 25 s (3 steps) to 50 s (4 steps) on 16 vCPUs (AMD EPYC), summing to 5.7 min.", "r²SCAN+U single point with band energies, 3 runs (16 atoms, 150 k-points, bands at 59 k-points, spin-polarised): 14 to 36 s each on 16 vCPUs, summing to 69 s.", "Together these used 1.8 vCPU-hours."]}}